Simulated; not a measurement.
{"formula": "TlSbS2", "space_group": "P2/c", "property": "the electronic and static permittivities, Born charges and optical vibrations at Γ", "method": {"name": "the dielectric response, starting from the crystal as relaxed in revPBE", "program": "our DFT code", "run_in": "revPBE", "as_run": ["Our DFT code calculated the response to a field and the vibrations at Γ by perturbation theory in revPBE, for the relaxed crystal."], "by_quantity": ["birefringence: revPBE, of the electrons alone, at long wavelengths; in size", "refractive index: revPBE, of the electrons alone, at long wavelengths"], "in_general": "Perturbation theory gives the electronic permittivity and, except in most magnets, the Born charges. Where it can't take the ground state's functional, another stands in. Harmonic vibrations give the ions' part. Against measurements, r²SCAN's electronic permittivity was typically 5% off (HSE06's 2%), at worst 31% high or 66% low, and the top frequency 3%. Across 120 crystals, r²SCAN's static permittivity was typically 4% off below 20, and 21% above. Our DFT code gives the electrons' response and force constants. A repeat uses VASP. Our own scripts take slopes where runs give only forces or Berry phases, impose symmetry and sum rules, find the modes, and apply Gonze and Lee's formulas."}, "notes": ["Our DFT code calculated the response to a field and the vibrations at Γ by perturbation theory in revPBE, for the relaxed crystal."], "caution": "Some of these results are doubtful; see the notes after them.", "structure": {"cell": {"a": 6.597, "b": 8.214, "c": 13.244, "beta": 114.79}, "sites": [["Tl", "4g", 0.1287, 0.2231, 0.1219], ["Sb", "4g", 0.4178, 0.1446, 0.8716], ["S", "4g", 0.2207, 0.143, 0.644], ["S", "4g", 0.3582, 0.1468, 0.3878]], "relaxed_in": "revPBE", "starting_structure": "a measured one from the Crystallography Open Database"}, "values": {"electronic_permittivity": 5.31, "static_permittivity": null, "refractive_index": 2.305, "birefringence": 1.204, "lowest_optical_vibration_at_Γ_in_cm⁻¹": 7, "highest_vibration_at_Γ_without_the_longitudinal_shift_in_cm⁻¹": 330, "highest_vibration_at_Γ_with_the_longitudinal_shift_in_cm⁻¹": 336}, "notes_on_the_results": {"notes": ["Electronic permittivity ε∞, with the ions held: 2.77 along b, and from 4.95 to 8.22 in the plane of a and c, with a mean of 5.31. Well below the gap and above the vibrations, the mean gives a refractive index of 2.305, and the birefringence is 1.204. Light that passes straight through the layers has indices of 2.225 and 2.867, which differ by 0.642.", "Born charges in e, as means over directions: Tl +1.73 (principal values +0.88, +1.75 and +2.55), Sb +2.77 (principal values +0.58, +1.93 and +5.79), S1 −2.32 (principal values −4.00, −2.13 and −0.82), S2 −2.18 (principal values −3.86, −2.09 and −0.58).", "The static permittivity is too unsure to count as a result. A polar vibration, at 7 cm⁻¹, is too near zero to tell whether the crystal would distort, since for such a vibration a real frequency under 20 cm⁻¹ can't be told from an imaginary one. As calculated, the static permittivity would be 3.40 along b, and from 17.5 to 2037 in the plane of a and c, with a mean of 686. The polar vibrations' mean frequency, weighted by what each adds and taken over inverse squares, is only roughly 7 cm⁻¹.", "Optical vibrations at Γ, without the longitudinal shift, run from 7 to 330 cm⁻¹, and number 45. The lowest one's kinetic energy is 42% Sb, 34% S and 23% Tl, and the highest one's 80% S and 20% Sb. With the field that a long polar wave brings, the highest frequency in any direction is 336 cm⁻¹."], "on_the_method": {"caveats": ["The static permittivity is too unsure to count as a result. A polar vibration, at 7 cm⁻¹, is too near zero to tell whether the crystal would distort, since for such a vibration a real frequency under 20 cm⁻¹ can't be told from an imaginary one."]}}, "run_times": {"this_calculation": ["Our DFT code, revPBE DFPT Γ-point phonons, permittivity and Born charges with their ground state (16 atoms, 24 k-points, further k-points of its own for the field's response): 84 s on 16 vCPUs (AMD EPYC).", "Our DFT code, revPBE DFPT Γ-point phonons with their ground state (16 atoms, 96 k-points): 2.1 min on 16 vCPUs (Intel Xeon).", "Together these used 55 vCPU-minutes."]}}